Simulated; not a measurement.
{"formula": "K4NiAs2", "space_group": "R-3m", "property": "refractive index and optical absorption", "method": {"name": "r²SCAN+rVV10 by independent particles, moved to HSE06's gap, without excitons, local fields, phonons or spin–orbit coupling", "program": "dft", "known_error": "We have no test on magnets, and in our tests on 54 other crystals with direct gaps over 1.2 eV, it missed the refractive index measured below the gap by 3% on average."}, "notes": ["In a magnet one shift for all transitions is crude, and those within an ion's own shell, which colour many such crystals, are missing.", "HSE06 can open a false gap in a magnetic chalcogenide, pnictide or intermetallic compound of V, Cr, Fe, Co or Ni that is really a metal, or make a real gap far too wide: in one of our tests three times the measured one.", "The onsets share the error of HSE06's gap. In our tests on 44 magnetic insulators of 3d metals, HSE06 missed the measured gap, mostly an edge of absorption, by 0.7 eV on average, and was usually too wide.", "The remaining notes are on the crystal's structure and ground state.", "Without a U, the gap in r²SCAN+rVV10 of a compound with moments on an open d shell can be several times too narrow.", "r²SCAN+rVV10 can choose the wrong magnetic order, or give one to a crystal that really has none."], "caution": "Some of these results are doubtful; see the notes after them.", "structure": {"cell": {"a": 5.592, "c": 26.607}, "sites": [["K", "6c", 0, 0, 0.2094], ["K", "6c", 0, 0, 0.3725], ["Ni", "3a", 0, 0, 0], ["As", "6c", 0, 0, 0.083]], "relaxed_in": "r²SCAN+rVV10", "starting_structure": "a calculated one from the Alexandria database"}, "values": {"refractive_index_at_long_wavelengths": 2.25, "electronic_permittivity": 5.14, "refractive_index_at_589_nm": 2.56, "refractive_index_at_589_nm_by_polarisation": {"across c": 1.83, "along c": 3.9}, "birefringence_at_long_wavelengths": 0.669, "birefringence_at_589_nm": 2.039, "abbe_number": null, "onset_of_direct_absorption_at_1_per_μm_eV": 1.77, "onset_above_band_gap_eV": 0.11, "onset_of_direct_absorption_at_10_per_μm_eV": 2.05, "direct_absorption_at_589_nm_per_μm": 19, "efficiency_of_an_ideal_solar_cell_0.5_μm_thick_by_direct_absorption_percent": 25.6}, "ground_state": {"method": "r²SCAN+rVV10", "program": "dft", "energy_above_hull_meV_per_atom": 33, "magnetic_order": "antiferromagnetic"}, "notes_on_the_results": {"notes": ["Every transition is moved up by 0.86 eV, which makes the least direct gap 1.75 eV, as in HSE06. The band gap in HSE06 is 1.66 eV, and without phonons nothing is absorbed between the two.", "The transition across r²SCAN+rVV10's least direct gap is weak: its Kane energy 2|p|²/m is 0.04 eV, as a mean over polarisations (0.06 across c and 0.00 along c). The first transition at that point whose mean Kane energy is 1 eV or more lies 2.15 eV higher.", "Some polarisation reaches 1 per μm at 1.75 eV, and at 1.84 eV all of them do, a spread of 0.09 eV. By axis, it is first reached at 1.76 eV across c and 1.84 eV along c.", "Up to 9 eV, the mean ε₂, smoothed by 0.1 eV, has 5 peaks, of which the lowest in energy and the most prominent are 11 at 2.5 eV, 3.7 at 3.6 eV, 6.1 at 4.7 eV and 6.0 at 5.5 eV.", "Light of 589 nm lies above the direct gap, so the index there is the real part of a complex one, which we haven't tested and which can change fast with the wavelength. The mean index doesn't rise from 656 nm to 486, where it is 2.69 and 1.61, so it has no Abbe number.", "The mean indices, the absorption, its onsets and the efficiency are from n and k averaged over the three principal polarisations, whose permittivities are the eigenvalues of the complex tensor. The electronic permittivity is the mean of those eigenvalues in the static limit, and so needn't be the mean index squared. At 589 nm the three polarisations have indices of 1.86, 1.91 and 3.90, and coefficients 4πk/λ of 13, 38 and 6.5 per μm. The calculated state has less symmetry than the space group, so the principal polarisations aren't those that the space group singles out, and this spectrum is that of one domain. A figure across c is from ε averaged over that plane. The onsets that are given for single polarisations are for linear ones, which needn't be these. Where the polarisations differ much, a real film or powder can be far from their mean, depending on its grains' size and orientation.", "Sunlight (AM1.5G) offers 23.8 mA/cm² above the band gap of 1.66 eV, of which a film 500 nm thick on a mirror, with no reflection at its front, absorbs 20.5 by direct transitions. With only the radiative loss of a perfect absorber with that gap, a film's efficiency would be 25.6%.", "The order of its spins splits polarisations that the given structure makes alike, so the spread of the onsets is unsure, and the birefringence may owe something to that order.", "The remaining notes are on the crystal's structure and ground state.", "A non-collinear magnetic order, of which none was calculated, is likely to be lower."]}, "run_times": {"this_property": ["HSE06 single point with band energies (14 atoms, 18 k-points, bands at 9 k-points, spin-polarised): 1.9 min on 16 vCPUs (Intel Xeon).", "r²SCAN+rVV10 single point with independent-particle optics (14 atoms, 80 k-points, 177 bands, k·p interpolation between the k-points, spin-polarised): 2.1 min on 16 vCPUs (Intel Xeon).", "r²SCAN+rVV10 single point with independent-particle optics (14 atoms, 80 k-points, 1 k-point for the optics, 34 empty bands, spin-polarised): 50 s on 16 vCPUs (Intel Xeon).", "Together these used 77 vCPU-minutes."]}}